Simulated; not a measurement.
{"formula": "NaLiGe2Br6", "space_group": "C2/c", "property": "refractive index and optical absorption", "method": {"name": "r²SCAN+rVV10 by independent particles, moved to HSE06's gap, without excitons, local fields, phonons or spin–orbit coupling", "program": "dft", "known_error": "In our tests on 54 crystals with direct gaps over 1.2 eV, it missed the refractive index measured below the gap by 3% on average, while Abbe numbers were about a quarter too high, and absorption near the edge was often only half the measured."}, "notes": ["The onsets share the error of HSE06's gap. In our tests on 31 oxides and halides of Zn, Cd, Ga, In, Ge, Sn or Sb, HSE06's gap was nearly always narrower than the measured one, by 0.55 eV on average.", "If this is a halide perovskite, its gap with the coupling is far too narrow: in our tests by 0.5 eV with germanium, and in static cubic cells by 1.1 to 2.1 with tin and 1.5 with lead.", "Coordinates of k are in the reciprocal axes of the conventional cell.", "The remaining notes are on the crystal's structure and ground state.", "The gap of a halide in r²SCAN+rVV10 is typically 25 to 35% too narrow, by our tests."], "values": {"refractive_index_at_long_wavelengths": 2.05, "electronic_permittivity": 4.2, "refractive_index_at_589_nm": 2.14, "refractive_index_at_589_nm_by_polarisation": {"at 23° from c": 2.1, "at 36° from a": 2.15, "along b": 2.17}, "birefringence_at_long_wavelengths": 0.056, "birefringence_at_589_nm": 0.068, "abbe_number": 16, "onset_of_direct_absorption_at_1_per_μm_eV": 3.99, "onset_above_band_gap_eV": 0.06, "onset_of_direct_absorption_at_10_per_μm_eV": 4.29, "direct_absorption_at_589_nm_per_μm": 0, "efficiency_of_an_ideal_solar_cell_0.5_μm_thick_by_direct_absorption_percent": 0.0}, "structure": {"cell": {"a": 13.205, "b": 12.305, "c": 7.403, "beta": 103.67}, "sites": [["Na", "4e", 0, 0.0861, 0.25], ["Li", "4e", 0, 0.7323, 0.25], ["Ge", "8f", 0.2443, 0.4188, 0.9496], ["Br", "8f", 0.1226, 0.2344, 0.0864], ["Br", "8f", 0.1334, 0.0732, 0.6277], ["Br", "8f", 0.126, 0.3975, 0.6279]], "relaxed_in": "r²SCAN+rVV10", "starting_structure": "a calculated one from the Alexandria database"}, "ground_state": {"method": "r²SCAN+rVV10", "program": "dft", "energy_above_hull_meV_per_atom": 30, "magnetic_order": "none"}, "notes_on_the_results": {"notes": ["Every transition is moved up by 0.54 eV, which makes the least direct gap 3.96 eV, as in HSE06. The band gap in HSE06 is 3.93 eV, and without phonons nothing is absorbed between the two.", "The transition across r²SCAN+rVV10's least direct gap, at the zone-boundary point k = (1, 0, 0), is allowed: its Kane energy 2|p|²/m is 1.09 eV, as a mean over polarisations. That is summed over the 2 transitions within about 0.03 eV of the lowest.", "Some polarisation reaches 1 per μm at 3.96 eV, and at 4.08 eV all of them do, a spread of 0.12 eV. The first polarisation lies at 10° from a and the last along b, 90° apart.", "Up to 11 eV, the mean ε₂, smoothed by 0.1 eV, has a peak of 8.0 at 5.8 eV."]}, "run_times": {"this_property": ["HSE06 single point with band energies (20 atoms, 12 k-points, bands at 8 k-points): 53 s on 16 vCPUs (Intel Xeon).", "r²SCAN+rVV10 single point with independent-particle optics (20 atoms, 30 k-points, 15-point k-mesh for the optics, 185 bands, k·p interpolation between the k-points): 74 s on 16 vCPUs (Intel Xeon).", "r²SCAN+rVV10 single point with independent-particle optics (20 atoms, 30 k-points, 1 k-point for the optics, 44 empty bands): 23 s on 16 vCPUs (Intel Xeon).", "Together these used 40 vCPU-minutes."]}}